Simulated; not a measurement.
{"formula": "NpHBr6", "space_group": "C2/m", "property": "magnetic ground state among collinear orders", "method": {"name": "r²SCAN+rVV10", "program": "dft", "known_error": "On compounds of Ce, Yb and the actinides in our tests, it told rightly whether a magnet has a net moment or is an antiferromagnet in 29 of 41, and gave moments to 30 of 43 that have no magnetic order."}, "notes": ["The moments are spins alone, and a site's is that within a sphere whose radius is about 0.4 of its atom's shortest bond.", "A label such as Br2 counts that element's sites, in the structure's order.", "The values with spin–orbit coupling rest on a further run, with no atom moved and the spins started along c. All the others leave it out. A small change in an actinide's spin doesn't show that the coupling matters little.", "A partly filled 5f shell has several states in r²SCAN, and a calculation can end in one that is up to 0.1 eV per atom above the lowest, with another gap and another ranking of the magnetic orders.", "The moments on neptunium are the spins alone, without the orbital moment, which opposes the spin and is usually as large or larger. The real moments on neptunium, and their order, may be quite different, or they may vanish.", "r²SCAN puts the filled 5f levels of neptunium too high and the empty ones too low, so the real gap may be much wider than r²SCAN's, as it was by 1.5 to 2 eV in our tests of three dioxides."], "caution": "Some of these results are doubtful; see the notes after them.", "values": {"magnetic_order": "antiferromagnetic", "kind_of_order_is_decided_in_this_method": true, "net_moment_μB_per_formula_unit": 0.0, "site_moments_μB": {"Np": [2.36, -2.36], "Br2": [0.1, -0.1]}, "with_spin_orbit": {"sizes_of_spin_moments_μB": {"Np": 2.17}}, "without_it_on_the_same_k_points": {"sizes_of_spin_moments_μB": {"Np": 2.36}}, "list_of_orders": [{"order": "the ground state's order (spins opposed in half of the Np–Np pairs at 6.70 Å and half at 6.89 Å)", "energy_meV_per_magnetic_atom": -5.6}, {"order": "spins opposed in none of the Np–Np pairs at 6.70 Å and half at 6.89 Å", "energy_meV_per_magnetic_atom": -5.3}, {"order": "spins opposed in 1/4 of the Np–Np pairs at 6.70 Å and 1/4 at 6.89 Å", "energy_meV_per_magnetic_atom": -2.7}, {"order": "spins opposed in none of the Np–Np pairs at 6.70 Å and 1/4 at 6.89 Å", "energy_meV_per_magnetic_atom": -2.6}, {"order": "spins opposed in all of the Np–Np pairs at 6.70 Å and none at 6.89 Å", "energy_meV_per_magnetic_atom": -0.7}, {"order": "parallel spins", "energy_meV_per_magnetic_atom": 0}]}, "structure": {"cell": {"a": 6.884, "b": 11.505, "c": 6.888, "beta": 115.1}, "sites": [["Np", "2a", 0, 0, 0], ["H", "2c", 0, 0, 0.5], ["Br", "4i", 0.2238, 0, 0.7375], ["Br", "8j", 0.2551, 0.1615, 0.2468]], "relaxed_in": "r²SCAN+rVV10", "starting_structure": "a calculated one from the Alexandria database"}, "ground_state": {"method": "r²SCAN+rVV10", "program": "dft", "energy_above_hull_meV_per_atom": 39}, "notes_on_the_results": {"notes": ["By their coarse meshes of k-points, the list's energies can be several meV off.", "Spins are opposed in half of the Np–Np pairs at 6.70 Å and in half at 6.89 Å. The spins form alternating (110) layers, 5.5 Å apart. With its spins parallel, the net moment is 2.00 μB per formula unit, which counts the spin outside the spheres too.", "This is the lowest state found from 14 collinear starts. The list's distances and energies, per Np, are from rougher runs with fewer k-points, on the structure relaxed from parallel spins. With the two compared states relaxed and with the full k-points, this state lies 5.8 meV per Np below parallel spins. The list leaves out further states, from −0.1 up."]}}